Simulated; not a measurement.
{"formula": "LiBr", "space_group": "Fm-3m", "property": "the elastic constants, and the bulk, shear and Young's moduli", "method": {"name": "small strains, starting from the crystal as relaxed in rev-vdW-DF2", "program": "VASP 6.6.1", "run_in": "rev-vdW-DF2", "as_run": ["VASP strained the relaxed crystal, in rev-vdW-DF2."], "in_general": "The cell is strained slightly along each independent direction, its atoms are relaxed, and the elastic constants are read from the stresses, in the ground state's own method and magnetic order. The moduli are Hill's means for a dense polycrystal at 0 K. They say how a perfect crystal gives at first, and nothing of when it yields or breaks. Our DFT code, VASP or ABINIT gives the forces and stresses, and our own scripts fit the constants to them. Outside our DFT code they also relax the atoms, and they correct VASP's stress for its cutoff."}, "notes": ["VASP strained the relaxed crystal, in rev-vdW-DF2."], "values": {"bulk_modulus_in_GPa": 28, "shear_modulus_in_GPa": 19, "Young's_modulus_in_GPa": 46}, "structure": {"cell": {"a": 5.46}, "sites": [["Li", "4a", 0, 0, 0], ["Br", "4b", 0.5, 0.5, 0.5]], "relaxed_in": "rev-vdW-DF2", "starting_structure": "a measured one from the Crystallography Open Database"}, "notes_on_the_results": {"notes": ["Elastic constants in GPa (atoms relaxed under strains of about 1%): C₁₁ = 49.5, C₁₂ = 16.7, C₄₄ = 20.3.", "A polycrystal, by Hill's mean: bulk modulus 27.7 GPa, shear modulus 18.6 GPa, Young's modulus 45.7 GPa, Poisson's ratio 0.22."]}, "run_times": {"this_calculation": ["The learned potential PET-OMat, finite-difference Hessian to precondition DFT's relaxation, 2 runs (2 atoms): 1 s each on 4 vCPUs (AMD EPYC).", "VASP, rev-vdW-DF2 relaxation in a fixed cell for the elastic constants, 2 runs (2 atoms, 432 k-points, 1 step): 11 to 18 s each on 16 vCPUs (AMD EPYC).", "Together these used 7.9 vCPU-minutes."]}}